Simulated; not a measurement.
{"formula": "MgMnI4", "space_group": "R-3m", "property": "orbital make-up of the electronic states", "method": {"name": "r²SCAN+U+rVV10 (U = 1.7 eV on Mn), with Löwdin's projections of the states", "program": "our DFT code", "known_error": "In our tests on eleven compounds of Cr to Ni, VASP's U, which acts on other orbitals than our DFT code's, gave the d states 1 to 9 points more of the valence edge, in one made the lowest empty state another band's, and moved the d states' centre up by up to 0.4 eV and the anion's p down by up to 0.6 in the five where those were compared, while another choice of orbitals often changes a share by 10 to 60% of itself."}, "notes": ["Our DFT code projects the states on free atoms' orbitals, made orthogonal by Löwdin's method, and our own script averages over energy, so counts and shares are approximate.", "A shell's centre is the mean energy of the middle 80% of its filled states, over all its element's atoms, and its marks are the means around their 10% and 90% points. Its count includes its share of the bonds, so a formally empty shell has one too.", "Energies are from the valence-band top, and states are counted down to −12 eV, or −17 for I 5p. A shell may have gaps between its marks, so its centre is a mean and needn't be a level. Weight in a distant band can pull a mark far out, and the centre too.", "The U lowers the filled states of the shell that it acts on and raises the empty ones, so these figures depend on its size.", "The shares of the highest filled and the lowest empty state are means over any states that are degenerate with them. Those within 0.3 eV can differ, since a flatter band nearby can outweigh that state.", "The rest of the states lies in shells that aren't named, such as most elements' outer s, or in no orbital, as between the atoms. Most metals' empty p shells aren't projected on, so their neighbours' counts and shares take in part of that weight.", "These states are calculated without spin–orbit coupling, which would split I 5p.", "The remaining notes are on the crystal's structure and ground state.", "In our tests on five chlorides and bromides, the gap in r²SCAN with a U was up to 1.5 eV too narrow.", "With spin–orbit coupling a gap in r²SCAN+U+rVV10 is usually too narrow, so it needn't be nearer the real one than the gap without.", "r²SCAN+U+rVV10 can choose the wrong magnetic order, or give one to a crystal that really has none."], "caution": "The crystal's structure or ground state is in some doubt; see the notes after the results.", "values": {"filled_shells": {"Mn 3d": {"electrons_per_atom": 5.2, "centre_eV": -3.92, "lower_mark_eV": -4.5, "upper_mark_eV": -2.0}, "I 5p": {"electrons_per_atom": 5.6, "centre_eV": -2.0, "lower_mark_eV": -3.7, "upper_mark_eV": -0.7}}, "shares_within_0.3_eV_of_the_valence_band_top_percent": {"I 5p": 88, "Mn 3d": 12, "the rest": 1}, "shares_within_0.3_eV_of_the_conduction_band_bottom_percent": {"Mn 3d": 83, "I 5p": 1, "the rest": 16}, "shares_of_the_highest_filled_state_percent": {"I 5p": 87, "Mn 3d": 12, "the rest": 1}, "shares_of_the_lowest_empty_state_percent": {"Mn 3d": 79, "I 5p": 1, "the rest": 20}, "other_spins_edge_below_the_valence_band_top_eV": 0.43, "other_spins_edge_above_the_conduction_band_bottom_eV": 0.4, "top_and_bottom_have_opposite_spins": true}, "structure": {"cell": {"a": 4.149, "c": 41.223}, "sites": [["Mg", "3a", 0, 0, 0], ["Mn", "3b", 0, 0, 0.5], ["I", "6c", 0, 0, 0.2071], ["I", "6c", 0, 0, 0.3739]], "relaxed_in": "r²SCAN+U+rVV10 (U = 1.7 eV on Mn)", "starting_structure": "a calculated one, made by putting other elements into a structure from the Materials Project or the Crystallography Open Database and relaxing it with the learned potential PET-OMat"}, "ground_state": {"method": "r²SCAN+U+rVV10", "program": "our DFT code", "energy_above_hull_meV_per_atom": 0, "magnetic_order": "ferromagnetic", "kind_of_order_is_decided_in_this_method": false}, "notes_on_the_results": {"notes": ["The remaining notes are on the crystal's structure and ground state.", "The magnetic order is undecided, since the lowest states are too close to rank with confidence."]}, "run_times": {"this_property": ["Our DFT code, r²SCAN+U+rVV10 single point with density of states (6 atoms, 7×7×7 k-mesh, 16×16×16 k-mesh for the density of states, spin-polarised): 83 s on 16 vCPUs (Intel Xeon)."]}}